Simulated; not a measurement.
{"formula": "Hf3FeGa3Ge2", "space_group": "P-62m", "property": "electric field gradients and quadrupole couplings", "method": {"name": "r²SCAN", "program": "dft", "known_error": "In our tests on 74 crystals, none a known magnet or with a U, 83 quadrupole couplings lay typically 10% from the measured ones, but small ones can be far off, and in four salts with nearly degenerate d orbitals Fe's Mössbauer splittings were mostly 1.6 to 3 times too large."}, "notes": ["The gradients are for atoms at rest. Vzz is the tensor's principal value of largest size. A coupling is the size of eQVzz/h, for the isotope's tabulated quadrupole moment Q (Stone, IAEA, INDC(NDS)-0833, 2021).", "Spin–orbit coupling is left out, which can move the gradients at and beside Hf. In our tests it moved some heavy elements' by next to nothing, and Bi's in Bi₂Se₃ by over half.", "The remaining notes are on the crystal's structure and ground state.", "r²SCAN puts the magnetic metals Cr, Fe and Co too low in energy beside many of their compounds, so one that has been made can seem unstable, most of all where that element is among its competing phases.", "r²SCAN can give a metal moments that are too large, or that the real one lacks, and can choose the wrong order."], "caution": "Some of these results are doubtful; see the notes after them.", "structure": {"cell": {"a": 6.647, "c": 3.889}, "sites": [["Hf", "3f", 0.3931, 0, 0], ["Fe", "1a", 0, 0, 0], ["Ga", "3g", 0.767, 0, 0.5], ["Ge", "2d", "1/3", "2/3", 0.5]], "relaxed_in": "r²SCAN", "starting_structure": "a calculated one from the Alexandria database"}, "values": {"sites": {"Hf": {"Vzz_1e21_V_per_m2": -5.44, "asymmetry": 0.03, "isotope": "177Hf", "quadrupole_coupling_size_MHz": 443, "highest_NQR_line_MHz": 95.0}, "Fe": {"Vzz_1e21_V_per_m2": -0.45, "asymmetry": 0.86}, "Ga": {"Vzz_1e21_V_per_m2": -9.25, "asymmetry": 0.17, "Vzz_axis": "along c", "isotope": "69Ga", "quadrupole_coupling_size_MHz": 38.2, "highest_NQR_line_MHz": 19.2}, "Ge": {"Vzz_1e21_V_per_m2": -6.76, "asymmetry": 0.02, "isotope": "73Ge", "quadrupole_coupling_size_MHz": 32.0, "highest_NQR_line_MHz": 5.34}}}, "ground_state": {"method": "r²SCAN", "program": "dft", "energy_above_hull_meV_per_atom": 121, "magnetic_order": "antiferromagnetic"}, "notes_on_the_results": {"notes": ["By Löwdin's projections, Ga's p orbital along the axis of Vzz holds 0.95 electrons, and the two across it 0.71 each on average. These counts move charge from anions to cations, so they compare only between sites with like neighbours, and to about 0.03 electron. In our tests such counts followed large changes of a gradient, but not always those of about 10%.", "At Hf, Fe and Ge, a coarser mesh of k-points may change the gradient by up to a quarter, or by 0.04 × 10²¹ V/m² where it is small.", "The gradients are those of the magnetic state, whose order, uneven filling of the orbitals or slight distortion can give a site a gradient or an asymmetry that the structure's symmetry forbids. Where it makes a site's atoms differ, the largest is given. Vzz runs from −5.44 to −5.14 at Hf. An NQR line leaves out the hyperfine field of that order, which would split it.", "Where the asymmetry is near 1, Vzz's sign and axis say little."]}, "run_times": {"this_property": ["r²SCAN single point with electric field gradients, 2 runs (18 atoms, spin-polarised): 3.0 min (324 k-points) and 3.2 min (616 k-points) on 16 vCPUs.", "r²SCAN single point (18 atoms, 512 k-points, spin-polarised): 2.3 min on 16 vCPUs (AMD EPYC).", "Together these used 2.3 vCPU-hours."]}}